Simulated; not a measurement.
{"formula": "Ba12Pt5As", "space_group": "C2/m", "property": "relaxed structure and formation energy", "method": {"name": "r²SCAN+rVV10", "program": "our DFT code", "known_error": "On layered crystals in our tests, it missed measured formation enthalpies by 0.08 eV per atom and volumes by 1.9% on average. Its competing phases and elements may have used any of our builds. Put on one zero, their energies agreed within 0.13 meV per atom in nine of ten, but about one magnetic run in fifty ended in another state."}, "notes": ["The values with spin–orbit coupling rest on a further run, with no atom moved. All the others leave it out. In our tests on six compounds, our DFT code and VASP differed by 0.01 eV per atom on average in the coupling's effect on the formation energy.", "The hull is built from a list of measured and predicted phases of these elements, in the same method. Most of those were relaxed by a learned potential and then loosely by DFT, which in a few left the potential's cell as it was.", "In our tests the cohesive energies of 22 transition metals missed by 0.4 eV per atom on average, and a compound carries its elements' errors in proportion.", "The states at the Fermi level are averaged over about 0.1 eV.", "A label such as Ba1 counts that element's sites, in the structure's order.", "The formation energy is relative to bcc Ba, fcc Pt and grey As.", "Our list of phases has no other structure of this formula, so none was compared."], "structure": {"cell": {"a": 7.937, "b": 13.75, "c": 15.33, "beta": 99.75}, "sites": [["Ba", "4i", 0.1972, 0, 0.6133], ["Ba", "4i", 0.3692, 0, 0.1099], ["Ba", "8j", 0.1305, 0.1667, 0.8897], ["Ba", "8j", 0.2069, 0.3301, 0.6134], ["Pt", "2a", 0, 0, 0], ["Pt", "4g", 0, 0.333, 0], ["Pt", "4h", 0, 0.1668, 0.5], ["As", "2d", 0, 0.5, 0.5]], "relaxed_in": "r²SCAN+rVV10", "before_relaxation": {"source": "a calculated one from the Alexandria database", "space_group": "C2/m", "cell": {"a": 7.999, "b": 14.152, "c": 15.233, "beta": 90.16}, "sites": [["Ba", "4i", 0.1595, 0, 0.6135], ["Ba", "4i", 0.3355, 0, 0.1095], ["Ba", "8j", 0.1637, 0.1668, 0.8898], ["Ba", "8j", 0.1671, 0.3307, 0.6125], ["Pt", "2a", 0, 0, 0], ["Pt", "4g", 0, 0.3329, 0], ["Pt", "4h", 0, 0.1664, 0.5], ["As", "2d", 0, 0.5, 0.5]]}}, "values": {"formation_energy_eV_per_atom": -0.708, "energy_above_hull_meV_per_atom": 42, "cohesive_energy_eV_per_atom": 4.06, "band_gap_eV": 0.0, "states_at_fermi_level_per_eV_per_atom": 0.68, "unenhanced_sommerfeld_coefficient_mJ_per_K2_per_mol_of_atoms": 1.6, "density_g_per_cm3": 5.43, "volume_Å3_per_atom": 45.8, "magnetic_order": "none", "formation_energy_with_spin_orbit_eV_per_atom": -0.666, "band_gap_with_spin_orbit_eV": 0.0, "states_at_fermi_level_with_spin_orbit_per_eV_per_atom": 0.69, "dimensions_of_bonding": 2, "is_polar": false, "nearest_neighbours_Å": {"Ba–Pt": 3.12, "Ba–As": 3.19}, "neighbours": {"Ba1 and Ba4": "2 Pt at 3.13 Å and 1 As at 3.19 to 3.20 Å", "Ba2 and Ba3": "3 Pt at 3.12 to 3.13 Å", "Pt1, Pt2 and Pt3": "6 Ba at 3.12 to 3.13 Å [octahedron, angles 86 to 94°]", "As": "6 Ba (2 at 3.19 and 4 at 3.20 Å) [AsBa₆ octahedron, angles 86 to 94°]"}, "lowest_mixture_of_other_formulas": [{"formula": "Ba2Pt", "space_group": "R-3m", "share_of_atoms": 0.778, "formation_energy_eV_per_atom": -0.668, "structure_is_from": "Alexandria"}, {"formula": "Ba5As3", "space_group": "P6_3/mcm", "share_of_atoms": 0.148, "formation_energy_eV_per_atom": -1.288, "structure_is_from": "the Materials Project"}, {"formula": "Ba3Pt", "space_group": "R-3", "share_of_atoms": 0.074, "formation_energy_eV_per_atom": -0.534, "structure_is_from": "our own calculations"}], "energy_above_that_mixture_meV_per_atom": 42}, "notes_on_the_results": {"notes": ["DFT reaches this structure both by itself and after a learned potential has taken the relaxation's first steps. No distortion of lower symmetry was looked for, except any that an order of spins or orbitals brings, so the crystal may be unstable against one.", "The strongest bonds, judged by their lengths, form layers, and the shortest contact between those is Ba–Ba at 4.92 Å.", "No moments survive from a start with parallel spins."]}, "run_times": {"relaxation_and_ground_state": ["The learned potential PET-MAD, first guess at the structure, which DFT may not use (18 atoms): 16 s on 4 vCPUs (Intel Xeon).", "Our DFT code, r²SCAN+rVV10 single point, 4 runs (18 atoms): from 13 s (45 k-points, light settings) to 47 s (45 k-points, spin-polarised, light settings) on 16 vCPUs (Intel Xeon), summing to 2.3 min.", "Our DFT code, r²SCAN+rVV10 relaxation, 4 runs (18 atoms): from 11 s (24 k-points, 3 steps) to 2.2 min (48 k-points, 5 steps) on 16 vCPUs (Intel Xeon), summing to 3.2 min.", "Our DFT code, r²SCAN+rVV10 single point with band energies (18 atoms, 60 k-points, bands at 119 k-points): 58 s on 16 vCPUs (Intel Xeon).", "Our DFT code, r²SCAN+rVV10 single point with density of states (18 atoms, 30 k-points, 240-point k-mesh for the density of states): 30 s on 16 vCPUs (Intel Xeon).", "Our DFT code, r²SCAN+rVV10+SOC single point with density of states (18 atoms, 30 k-points, 240-point k-mesh for the density of states): 2.5 min on 16 vCPUs (Intel Xeon).", "Together these used 2.5 vCPU-hours."]}}